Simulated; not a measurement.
{"material": "K₀.₅Ag₀.₅NbO₃/LaGa₀.₂₅Sc₀.₇₅O₃ on K₀.₅Ag₀.₅NbO₃(001)", "family": "junctions of perovskite oxides", "design": {"substrate": "K0.5Ag0.5NbO3", "face": "001", "first": "K0.5Ag0.5NbO3", "second": "LaGa0.25Sc0.75O3"}, "junction": "K₀.₅Ag₀.₅NbO₃/LaGa₀.₂₅Sc₀.₇₅O₃ on K₀.₅Ag₀.₅NbO₃(001)", "structure": "perovskite", "substrate": "K₀.₅Ag₀.₅NbO₃", "face": "(001)", "method": {"program": "dft", "version": "0.2.0 for most permittivities and relaxations of superlattices", "settings": "PAW at 520 eV. Each layer is relaxed in r²SCAN as a strained bulk crystal. Its band edges are those of a dielectric-dependent hybrid, which is PBE0 with its share of exact exchange set once to the inverse of the layer's electronic permittivity in r²SCAN. r²SCAN adds the shifts from a finer k-mesh and from spin–orbit coupling. The potentials at the atoms of an r²SCAN superlattice line up the two layers, whose middles are held while the interfaces relax, and the barriers are the mean of its two interfaces'."}, "check_against_measurements": {"summary": "The barrier for holes was compared with five measured junctions (Schafranek et al., 2011; Treske et al., 2015; Baniecki et al., 2017; Kim et al., 2019; Hoffmann et al., 2026), which are too few for a verdict. Two of the five are photoemission values that their authors think 0.3 and 0.4 eV too small, and two more junctions were left out since laboratories disagree. Its mean error was 0.58 eV in a value, more than the measured values' mean size of 0.34 eV, and 0.43 eV in a change between two junctions, which beats predicting no change (0.73 eV) only through one of the five. Two barriers calculated as 1.1 eV were measured as 0.16 and 0.30 eV, and one calculated as −0.54 eV as 0.15 eV. HSE06, which hadn't been chosen beforehand, did better on the same five, with 0.37 eV in a value and 0.16 eV in a change. The barrier for electrons did worse than predicting no change, with a mean error of 1.2 eV on six junctions, whose values were derived from valence offsets and gaps, or from tunnelling fits that their authors call underestimates (Kim et al., 2017 and 2019; Cho et al., 2021). Alloys and the gaps are unchecked.", "properties": {"barrier for holes": {"bar": "missed, with too few cases, an error in a change of 0.43 eV, against a bar of 0.35 and 0.73 for predicting no change, and an error in a value of 0.58 eV, against a bar of 0.17", "least_change_taken_as_resolved": "0.75 eV"}}, "failed": {"barrier for electrons": "an error in a change of 0.83 eV, against a bar of 0.13 and 0.27 for predicting no change"}}, "warnings": "An alloy is one small ordered cell, the interfaces are undoped, and the atoms don't vibrate. Whether a layer could be grown, or would relax its strain, separate or take another structure, is untested. Each bulk layer keeps a centre of inversion, so a ferroelectric is calculated unpolarised. The superlattice's free planes can polarise. In five junctions with a titanate, barring their moves in the plane changed the r²SCAN line-up by up to 0.05 eV. Relaxed in the DFT code's r²SCAN, eleven alloys' lattice constants lay from 0.1% below to 0.8% above the interpolated ones, so an alloy's strains can be out by that much. Two B cations in equal amounts are in rock-salt order, whose gap may be far from a random alloy's. The layers share an AO plane at one interface and a BO₂ plane at the other, and the barriers are the mean of the two. Those planes leave no charge even where the cations' valences differ, so any electron gas is left out.", "definitions": "The barrier for electrons is the second layer's conduction edge less the first's, and that for holes is the first's valence edge less the second's. Of the four methods, the last is the result, and the only one that the check against measurements speaks of. The substrate only sets the lattice in the plane. Strain is positive under tension, against a lattice that in an alloy is interpolated linearly between calculated ones.", "barriers_from_the_first_layer_into_the_second_eV": {"r²SCAN": {"electrons": 2.706, "holes": 0.093}, "HSE06": {"electrons": 3.16, "holes": 0.103}, "dielectric-dependent hybrid": {"electrons": 3.24, "holes": 0.411}, "that hybrid with spin–orbit coupling": {"electrons": 3.259, "holes": 0.418}}, "calculated_alignment": "straddling (type I)", "layers": [{"material": "K₀.₅Ag₀.₅NbO₃", "is_an_ordered_model_of_an_alloy": true, "strains_along_the_cell_vectors_in_the_plane_percent": [0.0, 0.0], "principal_strains_in_the_plane_percent": [0.0, 0.0], "strain_along_the_growth_percent": 0.51, "mean_bonds_A": {"Nb–O": 1.986}, "mean_B_O_B_angles_degrees": {"in the plane": 175.0, "across the plane": 174.5}, "electronic_permittivity_r2scan": 6.21, "share_of_exact_exchange": 0.161, "orbitals_of_the_edges_r2scan": {"valence": {"O 2p": 0.817, "Ag 4d": 0.181}, "conduction": {"Nb 4d": 1.0}}, "gap_eV": {"r²SCAN": 1.863, "HSE06": 2.756, "dielectric-dependent hybrid": 2.758, "that hybrid with spin–orbit coupling": 2.731}, "structure_before_relaxing_A": {"symbols": ["O", "O", "O", "O", "O", "O", "O", "O", "O", "O", "O", "O", "Nb", "Nb", "Nb", "Nb", "K", "Ag", "K", "Ag"], "cell": [[5.603, 0.0, 0.0], [0.0, 5.603, 0.0], [0.0, 0.0, 7.924]], "positions": [[1.260675, 1.540825, -0.198096], [4.062175, 1.260675, 0.198096], [1.540825, 4.342325, -0.198096], [4.342325, 4.062175, 0.198096], [0.280156, 0.0, 1.981], [2.521344, 2.8015, 1.981], [1.260675, 1.540825, 4.160096], [4.062175, 1.260675, 3.763904], [1.540825, 4.342325, 4.160096], [4.342325, 4.062175, 3.763904], [-0.280156, 0.0, 5.943], [3.081656, 2.8015, 5.943], [0.0, 0.0, 0.0], [2.8015, 2.8015, 0.0], [0.0, 0.0, 3.962], [2.8015, 2.8015, 3.962], [2.8015, 0.0, 1.981], [0.0, 2.8015, 1.981], [2.8015, 0.0, 5.943], [0.0, 2.8015, 5.943]]}, "structure_after_relaxing_A": {"symbols": ["O", "O", "O", "O", "O", "O", "O", "O", "O", "O", "O", "O", "Nb", "Nb", "Nb", "Nb", "K", "Ag", "K", "Ag"], "cell": [[5.603, 0.0, 0.0], [0.0, 5.603, 0.0], [0.0, 0.0, 7.964309]], "positions": [[1.358058, 1.443508, 7.86889], [4.159883, 1.35847, 0.001757], [1.443117, 4.24453, 7.962552], [4.244942, 4.159492, 0.095419], [0.054377, 0.077967, 1.991077], [2.720238, 2.749438, 1.991077], [1.358058, 1.443508, 4.077573], [4.159883, 1.35847, 3.980398], [1.443117, 4.24453, 3.983911], [4.244942, 4.159492, 3.886736], [5.548623, -0.077967, 5.973231], [2.882762, 2.853562, 5.973231], [-0.0, -0.0, -0.0], [2.8015, 2.8015, -0.0], [-0.0, -0.0, 3.982154], [2.8015, 2.8015, 3.982154], [2.805236, -0.004388, 1.991077], [0.003071, 2.797601, 1.991077], [2.797764, 0.004388, 5.973231], [-0.003071, 2.805399, 5.973231]]}}, {"material": "LaGa₀.₂₅Sc₀.₇₅O₃", "is_an_ordered_model_of_an_alloy": true, "strains_along_the_cell_vectors_in_the_plane_percent": [-1.3, -1.3], "principal_strains_in_the_plane_percent": [-1.3, -1.3], "strain_along_the_growth_percent": 1.19, "mean_bonds_A": {"Ga–O": 2.004, "Sc–O": 2.081}, "mean_B_O_B_angles_degrees": {"in the plane": 151.0, "across the plane": 152.1}, "electronic_permittivity_r2scan": 4.64, "share_of_exact_exchange": 0.215, "orbitals_of_the_edges_r2scan": {"valence": {"O 2p": 0.967, "La 5p": 0.01, "La 5d": 0.013, "La 4f": 0.005}, "conduction": {"O 2p": 0.038, "Sc 3d": 0.552, "La 5d": 0.124, "La 4f": 0.285}}, "gap_eV": {"r²SCAN": 4.663, "HSE06": 6.019, "dielectric-dependent hybrid": 6.408, "that hybrid with spin–orbit coupling": 6.409}, "structure_before_relaxing_A": {"symbols": ["O", "O", "O", "O", "O", "O", "O", "O", "O", "O", "O", "O", "Ga", "Sc", "Sc", "Sc", "La", "La", "La", "La"], "cell": [[5.603, 0.0, 0.0], [0.0, 5.603, 0.0], [0.0, 0.0, 8.091449]], "positions": [[1.260675, 1.540825, -0.202299], [4.062175, 1.260675, 0.202299], [1.540825, 4.342325, -0.202299], [4.342325, 4.062175, 0.202299], [0.280133, 0.0, 2.022862], [2.521367, 2.8015, 2.022862], [1.260675, 1.540825, 4.248023], [4.062175, 1.260675, 3.843426], [1.540825, 4.342325, 4.248023], [4.342325, 4.062175, 3.843426], [-0.280133, 0.0, 6.068587], [3.081633, 2.8015, 6.068587], [0.0, 0.0, 0.0], [2.8015, 2.8015, 0.0], [0.0, 0.0, 4.045725], [2.8015, 2.8015, 4.045725], [2.8015, 0.0, 2.022862], [0.0, 2.8015, 2.022862], [2.8015, 0.0, 6.068587], [0.0, 2.8015, 6.068587]]}, "structure_after_relaxing_A": {"symbols": ["O", "O", "O", "O", "O", "O", "O", "O", "O", "O", "O", "O", "Ga", "Sc", "Sc", "Sc", "La", "La", "La", "La"], "cell": [[5.603, 0.0, 0.0], [0.0, 5.603, 0.0], [0.025771, -0.003787, 8.123613]], "positions": [[1.190837, 1.563134, 7.758443], [4.051461, 1.171757, 0.3733], [1.57731, 4.427456, 7.750313], [4.437934, 4.03608, 0.365169], [0.498377, 0.117413, 1.982126], [2.320149, 2.925709, 2.021631], [1.133686, 1.680117, 4.458352], [3.936035, 1.115494, 3.658299], [1.692736, 4.48372, 4.465313], [4.495085, 3.919096, 3.66526], [5.130394, -0.1212, 6.141487], [3.308622, 2.673505, 6.101981], [0.0, 0.0, -0.0], [2.8015, 2.8015, 0.0], [0.012885, -0.001893, 4.061806], [2.814385, 2.799607, 4.061806], [2.864058, -0.188807, 2.000094], [-0.037943, 2.595032, 1.991884], [2.764713, 0.18502, 6.123518], [0.063714, 3.004181, 6.131728]]}}], "superlattice": {"thicknesses_A": {"K₀.₅Ag₀.₅NbO₃": 21.9, "LaGa₀.₂₅Sc₀.₇₅O₃": 26.4}, "atoms_held": [1, 3, 6, 8, 11, 14, 17, 20, 23, 26, 29, 31, 34, 36, 39, 42, 45, 48, 51, 53, 56, 59, 63, 66, 70, 73, 76, 79, 82, 85, 89, 92, 95, 98, 102, 105, 108, 111, 115, 118], "structure_before_relaxing_A": {"symbols": ["O", "O", "O", "O", "O", "O", "O", "O", "O", "O", "O", "O", "O", "O", "O", "O", "O", "O", "O", "O", "O", "O", "O", "O", "O", "O", "O", "O", "O", "O", "O", "O", "O", "Nb", "Nb", "Nb", "Nb", "Nb", "Nb", "Nb", "Nb", "Nb", "Nb", "Nb", "K", "K", "K", "Ag", "Ag", "Ag", "K", "K", "Ag", "Ag", "Ag", "O", "O", "O", "O", "O", "O", "O", "O", "O", "O", "O", "O", "O", "O", "O", "O", "O", "O", "O", "O", "O", "O", "O", "O", "O", "O", "O", "O", "O", "O", "O", "O", "O", "O", "O", "O", "O", "O", "O", "Ga", "Ga", "Ga", "Sc", "Sc", "Sc", "Sc", "Sc", "Sc", "Sc", "Sc", "Sc", "Sc", "La", "La", "La", "La", "La", "La", "La", "La", "La", "La", "La", "La", "La"], "cell": [[5.603, 0.0, 0.0], [0.0, 5.603, 0.0], [0.083756, -0.012308, 48.303592]], "positions": [[1.441814, 1.4312, 48.208173], [1.358058, 1.443508, 7.86889], [1.358058, 1.443508, 15.833199], [4.159883, 1.35847, 7.966066], [4.159883, 1.35847, 15.930375], [1.526873, 4.232222, 48.301835], [1.443117, 4.24453, 7.962552], [1.443117, 4.24453, 15.926861], [4.244942, 4.159492, 8.059728], [4.244942, 4.159492, 16.024037], [0.054377, 0.077967, 1.991077], [0.054377, 0.077967, 9.955386], [0.054377, 0.077967, 17.919695], [2.720238, 2.749438, 1.991077], [2.720238, 2.749438, 9.955386], [2.720238, 2.749438, 17.919695], [1.358058, 1.443508, 4.077573], [1.358058, 1.443508, 12.041882], [1.358058, 1.443508, 20.006191], [4.159883, 1.35847, 3.980398], [4.159883, 1.35847, 11.944707], [4.159883, 1.35847, 19.909016], [1.443117, 4.24453, 3.983911], [1.443117, 4.24453, 11.94822], [1.443117, 4.24453, 19.912529], [4.244942, 4.159492, 3.886736], [4.244942, 4.159492, 11.851045], [4.244942, 4.159492, 19.815354], [5.548623, 5.525033, 5.973231], [5.548623, 5.525033, 13.93754], [2.882762, 2.853562, 5.973231], [2.882762, 2.853562, 13.93754], [2.882762, 2.853562, 21.901849], [-0.0, -0.0, 0.0], [5.603, -0.0, 7.964309], [5.603, -0.0, 15.928618], [2.8015, 2.8015, 7.964309], [2.8015, 2.8015, 15.928618], [5.603, -0.0, 3.982154], [5.603, -0.0, 11.946463], [5.603, -0.0, 19.910772], [2.8015, 2.8015, 3.982154], [2.8015, 2.8015, 11.946463], [2.8015, 2.8015, 19.910772], [2.805236, 5.598612, 1.991077], [2.805236, 5.598612, 9.955386], [2.805236, -0.004388, 17.919695], [5.606071, 2.797601, 1.991077], [5.606071, 2.797601, 9.955386], [5.606071, 2.797601, 17.919695], [2.797764, 0.004388, 5.973231], [2.797764, 0.004388, 13.93754], [5.599929, 2.805399, 5.973231], [5.599929, 2.805399, 13.93754], [5.599929, 2.805399, 21.901849], [1.171509, 1.565974, 23.567583], [1.19728, 1.562187, 31.691196], [1.223051, 1.5584, 39.814809], [4.057904, 1.17081, 24.306053], [4.083675, 1.167023, 32.429666], [4.109446, 1.163236, 40.553279], [4.051461, 1.171757, 0.3733], [1.557982, 4.430296, 23.559453], [1.583753, 4.426509, 31.683066], [1.609524, 4.422722, 39.806679], [4.444377, 4.035133, 24.297922], [4.470148, 4.031346, 32.421535], [4.495919, 4.027559, 40.545148], [4.437934, 4.03608, 0.365169], [0.50482, 0.116466, 25.914879], [0.530591, 0.112679, 34.038492], [0.556362, 0.108892, 42.162105], [2.326592, 2.924762, 25.954384], [2.352363, 2.920975, 34.077997], [2.378134, 2.917188, 42.20161], [1.140129, 1.67917, 28.391105], [1.1659, 1.675383, 36.514718], [1.191671, 1.671596, 44.638331], [3.942478, 1.114547, 27.591052], [3.968249, 1.11076, 35.714665], [3.99402, 1.106973, 43.838278], [1.699179, 4.482773, 28.398066], [1.72495, 4.478986, 36.521679], [1.750721, 4.475199, 44.645292], [4.501528, 3.918149, 27.598013], [4.527299, 3.914362, 35.721626], [4.55307, 3.910575, 43.845239], [5.111066, 5.48464, 21.950627], [5.136837, 5.480853, 30.07424], [5.162608, 5.477066, 38.197853], [5.188379, 5.473279, 46.321466], [3.315065, 2.672558, 30.034734], [3.340836, 2.668771, 38.158347], [3.366607, 2.664984, 46.28196], [5.609443, -0.000947, 23.932753], [5.635214, -0.004734, 32.056366], [5.660985, -0.008521, 40.179979], [2.807943, 2.800553, 23.932753], [2.833714, 2.796766, 32.056366], [2.859485, 2.792979, 40.179979], [2.8015, 2.8015, 0.0], [5.622328, -0.00284, 27.994559], [5.648099, -0.006627, 36.118172], [5.67387, -0.010414, 44.241785], [2.820828, 2.79866, 27.994559], [2.846599, 2.794873, 36.118172], [2.87237, 2.791086, 44.241785], [2.870501, 5.413246, 25.932847], [2.896272, 5.409459, 34.05646], [2.922043, 5.405672, 42.180073], [5.5715, 2.594085, 25.924637], [5.597271, 2.590298, 34.04825], [5.623042, 2.586511, 42.171863], [2.745385, 0.18786, 21.932658], [2.771156, 0.184073, 30.056271], [2.796927, 0.180286, 38.179884], [2.822698, 0.176499, 46.303497], [0.070157, 3.003234, 30.064481], [0.095928, 2.999447, 38.188094], [0.121699, 2.99566, 46.311707]]}, "structure_after_relaxing_A": {"symbols": ["O", "O", "O", "O", "O", "O", "O", "O", "O", "O", "O", "O", "O", "O", "O", "O", "O", "O", "O", "O", "O", "O", "O", "O", "O", "O", "O", "O", "O", "O", "O", "O", "O", "Nb", "Nb", "Nb", "Nb", "Nb", "Nb", "Nb", "Nb", "Nb", "Nb", "Nb", "K", "K", "K", "Ag", "Ag", "Ag", "K", "K", "Ag", "Ag", "Ag", "O", "O", "O", "O", "O", "O", "O", "O", "O", "O", "O", "O", "O", "O", "O", "O", "O", "O", "O", "O", "O", "O", "O", "O", "O", "O", "O", "O", "O", "O", "O", "O", "O", "O", "O", "O", "O", "O", "O", "Ga", "Ga", "Ga", "Sc", "Sc", "Sc", "Sc", "Sc", "Sc", "Sc", "Sc", "Sc", "Sc", "La", "La", "La", "La", "La", "La", "La", "La", "La", "La", "La", "La", "La"], "cell": [[5.603, 0.0, 0.0], [0.0, 5.603, 0.0], [0.083756, -0.012308, 48.303592]], "positions": [[1.32762, 1.460175, 47.833087], [1.358058, 1.443508, 7.86889], [1.286391, 1.491784, 15.765362], [4.159883, 1.35847, 7.966066], [4.089262, 1.320533, 15.95473], [1.621057, 4.387266, 47.880562], [1.443117, 4.24453, 7.962552], [1.435283, 4.272232, 15.92084], [4.244942, 4.159492, 8.059728], [4.231325, 4.140885, 16.069326], [0.189182, 0.185497, 1.976221], [0.054377, 0.077967, 9.955386], [0.121823, 0.141332, 17.931582], [2.48518, 2.738698, 2.082169], [2.720238, 2.749438, 9.955386], [2.562955, 2.702453, 17.918002], [1.24491, 1.53933, 4.219668], [1.358058, 1.443508, 12.041882], [1.319499, 1.440472, 20.219875], [4.069897, 1.291241, 3.945697], [4.159883, 1.35847, 11.944707], [4.003162, 1.131781, 19.904461], [1.482956, 4.351688, 4.034088], [1.443117, 4.24453, 11.94822], [1.668137, 4.370827, 20.080262], [4.291411, 4.12271, 3.810429], [4.244942, 4.159492, 11.851045], [4.438153, 3.954136, 19.574003], [5.50255, 5.494886, 5.986929], [5.548623, 5.525033, 13.93754], [2.896619, 2.872342, 5.985676], [2.882762, 2.853562, 13.93754], [3.161326, 2.841473, 21.807008], [-0.022109, 0.023374, 0.081946], [5.603, 0.0, 7.964309], [5.711885, 0.013964, 15.935187], [2.8015, 2.8015, 7.964309], [2.909294, 2.791391, 15.924371], [5.730841, 0.03182, 4.050567], [5.603, 0.0, 11.946463], [5.603759, 0.087277, 19.955489], [2.929181, 2.79709, 3.950272], [2.8015, 2.8015, 11.946463], [2.896025, 2.902982, 19.885635], [2.85514, 5.558491, 1.999625], [2.805236, 5.598612, 9.955386], [2.831309, -0.015162, 17.888161], [5.668657, 2.825259, 1.995181], [5.606071, 2.797601, 9.955386], [5.709106, 2.802559, 17.890682], [2.824829, 0.011843, 6.001778], [2.797764, 0.004388, 13.93754], [5.629526, 2.835955, 6.007601], [5.599929, 2.805399, 13.93754], [5.607769, 2.895875, 22.16211], [1.233335, 1.514136, 23.555196], [1.19728, 1.562187, 31.691196], [1.222412, 1.557368, 39.805988], [4.057031, 1.149624, 24.150263], [4.083675, 1.167023, 32.429666], [4.107741, 1.160557, 40.541838], [4.057804, 1.147319, -0.030746], [1.654801, 4.513791, 23.723696], [1.583753, 4.426509, 31.683066], [1.608836, 4.42058, 39.807135], [4.417193, 4.097751, 24.335443], [4.470148, 4.031346, 32.421535], [4.493801, 4.025698, 40.534597], [4.520662, 3.979585, 0.206954], [0.478929, 0.164838, 25.92397], [0.530591, 0.112679, 34.038492], [0.543741, 0.10848, 42.132626], [2.35523, 2.876611, 25.931561], [2.352363, 2.920975, 34.077997], [2.386178, 2.898678, 42.180934], [1.153835, 1.682726, 28.402593], [1.1659, 1.675383, 36.514718], [1.180255, 1.667382, 44.600837], [3.94491, 1.115314, 27.604956], [3.968249, 1.11076, 35.714665], [3.975583, 1.077366, 43.869963], [1.717262, 4.495221, 28.361191], [1.72495, 4.478986, 36.521679], [1.776165, 4.493741, 44.53659], [4.522403, 3.913598, 27.57493], [4.527299, 3.914362, 35.721626], [4.570221, 3.882803, 43.826016], [5.283013, 5.362666, 21.8352], [5.140921, 5.478205, 30.071073], [5.162608, 5.477066, 38.197853], [5.25244, 5.416682, 46.264247], [3.317879, 2.682989, 30.031797], [3.340836, 2.668771, 38.158347], [3.31695, 2.747448, 46.253122], [5.653717, -0.022845, 23.965199], [5.635214, -0.004734, 32.056366], [5.656365, -0.009128, 40.162344], [2.79852, 2.820089, 23.89996], [2.833714, 2.796766, 32.056366], [2.861786, 2.789512, 40.167772], [2.810567, 2.824832, 0.044907], [5.6246, 0.009592, 27.991572], [5.648099, -0.006627, 36.118172], [5.686205, -0.029794, 44.186553], [2.8335, 2.800994, 27.982926], [2.846599, 2.794873, 36.118172], [2.865545, 2.790282, 44.220286], [2.874376, 5.426015, 25.926068], [2.896272, 5.409459, 34.05646], [2.915886, 5.39816, 42.165138], [5.585447, 2.618555, 25.875257], [5.597271, 2.590298, 34.04825], [5.632174, 2.58457, 42.145233], [2.781246, 0.156451, 22.07354], [2.770738, 0.188549, 30.044794], [2.796927, 0.180286, 38.179884], [2.849215, 0.169233, 46.219571], [0.072944, 3.004356, 30.056821], [0.095928, 2.999447, 38.188094], [0.082967, 2.955234, 46.27573]]}}, "run_times": ["r²SCAN relaxation of a strained layer in the DFT code, 4 runs (20 atoms): 39 to 79 s each on 16 vCPUs (AMD EPYC, Intel Xeon).", "r²SCAN bands and permittivity of a strained layer in the DFT code, 2 runs (20 atoms): 101 to 195 s each on 16 vCPUs (Intel Xeon).", "r²SCAN, HSE06, dielectric-dependent hybrid and spin–orbit levels of a strained layer in the DFT code, 2 runs (20 atoms): 259 to 316 s each on 16 vCPUs (AMD EPYC, Intel Xeon).", "r²SCAN relaxation of the superlattice (120 atoms): 405 s on 16 vCPUs (Intel Xeon)."]}